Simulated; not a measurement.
{"formula": "TiS2", "space_group": "Fd-3m", "property": "Seebeck coefficient against doping and temperature", "of": {"carriers": "electrons"}, "method": {"name": "Boltzmann equation at a constant relaxation time, on HSE06's bands with spin–orbit coupling", "program": "The DFT code and BoltzTraP2 26.3.1", "known_error": "In our tests on five undoped semimetals at 300 K, it had the wrong sign in two, and missed the measured coefficients by 8 to 79 μV/K, while it gave another, Fe₂VAl, a false gap of about 1 eV. In later tests with the DFT code on ScAs and WSi₂, whose bands overlap by over 1 eV, it had the right signs, and missed their small coefficients by up to 7 μV/K. In our tests on 16 doped crystals with gaps under 1 eV in r²SCAN, it missed 66 measured coefficients by 20 μV/K in the median, and nine in ten by under 70. Our tests had bands that were fitted to HSE06's levels at fewer k-points."}, "notes": ["The undoped values hang on the gap, and the coefficient above all on the assumption that electrons and holes have the same relaxation time.", "Each mass is that of one parabolic band with as many electrons and the same conductivity or Seebeck coefficient. Those are of the electrons alone, and count the undoped crystal's own among them.", "While one sign of carrier conducts, the coefficient depends on how the relaxation time changes with energy, and not on its length. The second set of values has scattering in proportion to the density of states, which in doped crystals missed measurements by more, nearly always falling short, and sometimes had the wrong sign.", "Doping only moves the Fermi level in the static crystal's bands, which is crude at 10²¹ per cm³. Phonon drag and polarons are left out, and whether the crystal can be so doped or so heated isn't calculated.", "The remaining notes are on the crystal's structure and ground state.", "A real form can lie above another if it is made at high pressure or temperature. DFT can also misrank two forms, as r²SCAN puts rutile above anatase, and hcp Co above bcc."], "caution": "Some of these results are doubtful; see the notes after them.", "structure": {"origin_choice": 2, "cell": {"a": 9.813}, "sites": [["Ti", "16c", 0, 0, 0], ["S", "32e", 0.2473, 0.2473, 0.2473]], "relaxed_in": "r²SCAN", "starting_structure": "a calculated one from the Materials Project"}, "values": {"net_doping_per_cm3": [1e+18, 1e+19, 1e+20, 1e+21], "seebeck_coefficient_microvolt_per_K": {"300 K": [-367, -197, -69, -26], "600 K": [-88, -229, -130, -52], "900 K": [-35, -96, -171, -78]}, "seebeck_coefficient_with_scattering_by_density_of_states_microvolt_per_K": {"300 K": [-311, -140, -27, 2], "600 K": [-142, -185, -65, 2], "900 K": [-103, -124, -96, -2]}, "conductivity_over_relaxation_time_1e18_per_ohm_m_s": {"300 K": [0.096, 0.89, 7.1, 39], "600 K": [0.51, 0.91, 6.5, 38], "900 K": [1.8, 2.0, 6.0, 37]}, "undoped_seebeck_coefficient_microvolt_per_K": {"300 K": -78, "600 K": -51, "900 K": -27}, "undoped_seebeck_coefficient_with_scattering_by_density_of_states_microvolt_per_K": {"300 K": -161, "600 K": -123, "900 K": -100}, "undoped_conductivity_over_relaxation_time_1e18_per_ohm_m_s": {"300 K": 0.023, "600 K": 0.49, "900 K": 1.8}, "undoped_carriers_of_each_sign_per_cm3": {"300 K": 1.4e+17, "600 K": 3.8e+18, "900 K": 1.7e+19}, "fermi_level_above_the_conduction_band_bottom_eV": {"300 K": [-0.05, 0.02, 0.15, 0.47], "600 K": [-0.08, -0.03, 0.13, 0.45], "900 K": [-0.08, -0.06, 0.09, 0.43]}, "conductivity_mass_in_electron_masses": {"300 K": [0.3, 0.32, 0.4, 0.72], "600 K": [0.37, 0.37, 0.44, 0.74], "900 K": [0.44, 0.44, 0.49, 0.77]}, "seebeck_mass_in_electron_masses": {"300 K": [0.42, 0.43, 0.51, 0.87], "600 K": [0.48, 0.49, 0.54, 0.88], "900 K": [0.55, 0.55, 0.6, 0.9]}, "highest_power_factor_over_relaxation_time_1e10_W_per_m_K2_s": {"300 K": 3.9, "600 K": 11, "900 K": 22}, "doping_at_that_power_factor_per_cm3": {"300 K": 3e+19, "600 K": 1e+20, "900 K": 1e+21}, "seebeck_coefficient_at_that_power_factor_microvolt_per_K": {"300 K": -130, "600 K": -122, "900 K": -79}, "with_a_coefficient_of_at_least_100_microvolt_per_K": {"highest_power_factor_over_relaxation_time_1e10_W_per_m_K2_s": {"900 K": 22}, "doping_at_that_power_factor_per_cm3": {"900 K": 5e+20}, "seebeck_coefficient_at_that_power_factor_microvolt_per_K": {"900 K": -101}}, "gap_of_these_bands_eV": 0.21}, "ground_state": {"method": "r²SCAN", "program": "dft", "energy_above_hull_meV_per_atom": 17, "magnetic_order": "none"}, "notes_on_the_results": {"notes": ["HSE06's levels were calculated at every k-point. A rough fit to them, from r²SCAN's bands, served only to choose the first of those k-points.", "The bands have a gap of 0.21 eV, against a gap of 0.02 eV in r²SCAN with spin–orbit coupling. HSE06 was made self-consistent on a thin k-mesh, which can widen a narrow gap by about 0.05 eV.", "Within 0.3 eV of their bottom, the conduction bands have minima at Γ (one valley, shared by 2 bands).", "The sums count the calculated bands' states within 1.2 eV of the band edges, with BoltzTraP2's limit on the Fermi function's argument (fd._FD_XMAX) set to 60. For the second set, our script finds the mean squared velocity at each energy in bins of 0.005 meV, on up to eight randomly shifted k-meshes.", "BoltzTraP2 interpolated the bands from 44 k-points that symmetry leaves distinct, and misses further points near the edges by about 1 meV. As a check, the sums were repeated with those further points in the interpolation, and on a coarser mesh of the interpolated bands, each time with other random shifts. That changes the given tables of Seebeck coefficients and conductivities by 2% or less, with a coefficient's size taken as at least 86 μV/K and at most 500.", "If the real crystal has a gap, even HSE06 may leave it too narrow or closed, since the structure was relaxed without one, which can move the bonds that set it.", "The undoped crystal's own electrons and holes change the coefficient by 10 μV/K or more up to 10¹⁸ per cm³ at 300 K, up to 10¹⁹ at 600 K and up to 10²⁰ at 900 K, and the second set's often at heavier doping and lower temperature too. Those values hang on the gap, and on giving electrons and holes the same relaxation time.", "The highest power factor is sought among the dopings of 10¹⁷ to 10²¹ per cm³ that give the coefficient the carriers' own sign, and leave the Fermi level within 0.5 eV of the gap. At 900 K its coefficient is under 100 μV/K in size, so the carriers' own conduction of heat would leave a poor thermoelectric.", "The remaining notes are on the crystal's structure and ground state.", "The crystal lies 17 meV per atom above another structure of this formula, one from the Materials Project in space group P-3m1.", "The ground state's bands, in r²SCAN, touch or overlap only slightly, and that functional can close a real gap."]}, "run_times": {"this_property": ["r²SCAN+SOC single point with band energies, 5 runs (12 atoms, 6×6×6 k-mesh): from 8 s (bands at 3 k-points) to 20 s (bands at 48 k-points) on 16 vCPUs (AMD EPYC), summing to 59 s.", "Gaussian-process model of a hybrid's correction to the bands, 4 runs: 1 to 2 s each on 4 vCPUs (AMD EPYC), summing to 5 s.", "HSE06+SOC single point with band energies, 4 runs (12 atoms, 16 k-points, light settings): from 94 s (bands at 10 k-points) to 8.0 min (bands at 68 k-points) on 16 vCPUs, summing to 14 min.", "BoltzTraP2, band interpolation and Boltzmann transport, 3 runs (12 atoms, 6 bands): from 8 s (68 irreducible k-points) to 22 s (44 irreducible k-points) on 4 vCPUs (AMD EPYC), summing to 40 s.", "BoltzTraP2, band interpolation and search for valleys (12 atoms, 6 bands, 44 irreducible k-points): 2 s on 4 vCPUs (AMD EPYC).", "Together these used 4.1 vCPU-hours."]}}